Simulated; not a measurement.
{"material": "amorphous SiO₂/largely crystalline HfO₂ with an oxide layer of 75% Nb and 25% Ac", "family": "dipole layers between amorphous silica and largely crystalline hafnia", "design": {"dopant": "Ac", "codopant": "Nb", "share": 75}, "added_cations_1e14_per_cm2": {"Ac": 1.81, "Nb": 5.44}, "method": "Learned potentials made this structure. NEP89 quenched the two films, and PET-MAD relaxed them, and then, with every mass set to 25 u, melted the middle of the stack at 5000 K, held it at 3200 K for 4.5 ps, cooled it to 1400 K in 9 ps and then to 100 K, and relaxed it. r²SCAN at 500 eV (PAW, Γ point, dipole correction) then relaxed it for up to 12 steps, towards 0.12 eV/Å. Atoms tagged 0 stayed where the potentials put them, and those tagged 2 moved as one body. The undoped stacks' and crystalline oxides' values were calculated beforehand in the DFT code, with the same PAW files. A threshold shift is the vacuum step of a blank, which is the same stack with a layer of HfO₂, less this stack's.", "check_against_measurements": "This method missed its check: for six elements, differences between mean shifts were 0.32 V off, where 0.25 was allowed and predicting no change gives 0.44. That supports a large change's direction, and not its size. The other quantities are unchecked. No measured shift was compared for Ac. No measured shift was compared for Nb.", "limits": "There is no silicon channel, gate metal or fixed charge, and the layer was put at the interface by hand. The potentials have no explicit long-range electrostatics. PET-MAD's energies favour large dipoles more than r²SCAN's do, so it probably exaggerates differences between layers. The slab's free faces can set its gap. The melt's height is fixed by an assumed volume for each oxide, which the added thickness mostly repeats.", "note": "This is one small glass. Its step scatters from glass to glass by 0.6 to 1.2 V, depending on the layer, so only the mean of many is a prediction. A state's shares are as the DFT code divides it among the atoms, and another division would give other shares.", "zero_of_the_shifts": "The blank only adds HfO₂ to HfO₂, which should shift nothing, yet its vacuum step lies 0.26 ± 0.05 V from that of the stack with no layer, for an unknown cause. So the zero of these shifts is unsure by about that much, and those from the blank were mostly more negative than the measured ones. This layer's mean shift is negative from the blank and positive from the stack with no layer, so the calculation doesn't show which way it moves a threshold.", "threshold_shift_of_all_cells_V": {"mean": -0.181, "standard_error": 0.074, "cells": 128, "mean_from_the_stack_with_no_layer": 0.084}, "r2SCAN": {"vacuum_step_hafnia_less_silica_eV": -1.25, "slab_gap_eV": 3.167, "highest_filled_state_shares": {"O": 0.95, "Si": 0.0, "Hf": 0.05, "Nb": 0.0, "Ac": 0.0}, "lowest_empty_state_shares": {"O": 0.33, "Si": 0.0, "Hf": 0.06, "Nb": 0.6, "Ac": 0.01}, "threshold_shift_V": 0.195, "largest_force_left_eV_per_angstrom": 1.132, "dopants": {"Ac": {"effective_coordination_number": 6.81, "oxygen_bond_angstrom": 2.552, "share_of_its_oxygens_on_Si": 0.21, "share_of_its_oxygens_on_Hf": 0.57}, "Nb": {"effective_coordination_number": 4.69, "oxygen_bond_angstrom": 1.919, "share_of_its_oxygens_on_Si": 0.19, "share_of_its_oxygens_on_Hf": 0.62}}, "Si_O_Si_bridges": 45, "oxygens_on_one_Si": 6, "O_O_bonds": 0}, "structure_from_the_learned_potentials": {"cell_angstrom": [10.5, 10.5, 30.0], "elements": "O Si O O O Si Si Si Si O O Si O O Si O O Si O O O Si O O O O O Si Si Si O O O O O Si O Si O Si O O O Si Si O O O Si Si O O Si O Si O O O O O O Si O O Si O O O O O O Si Hf O O Hf O Hf O Hf O O Hf O Hf O O O O O Hf Hf Hf O O Hf O O O Hf O Hf O Hf O O O O Hf Hf Hf Hf O Hf O O O Hf O O O O O Hf O Hf O O O O Hf O O O O Hf O O O O O Hf O O Nb O Nb O O O O Nb Ac O O O O O O O Ac Nb O O O O O Nb Nb O", "tags": "00010110100001111010110111100011010001011100000110011110100001100101011122221121112222111111222122112222111122111222211221212211111221112122221111111111111111111111111111", "positions_angstrom": [[9.705, 2.914, 5.379], [5.353, 4.503, 6.79], [2.316, 9.972, 5.904], [6.033, 3.743, 10.698], [0.91, 6.389, 7.72], [9.08, 6.333, 12.01], [4.628, 9.457, 11.602], [0.956, 6.766, 6.121], [0.648, 7.687, 13.784], [6.154, 0.969, 7.986], [7.594, 1.298, 5.817], [10.492, 2.656, 8.53], [0.578, 3.699, 7.434], [7.455, 8.636, 10.248], [4.802, 2.728, 10.987], [1.532, 7.327, 10.08], [2.023, 9.872, 10.326], [9.18, 1.547, 6.156], [5.185, 10.083, 10.211], [6.654, 5.392, 6.411], [0.843, 3.707, 11.811], [2.113, 8.424, 11.098], [1.204, 1.643, 8.908], [10.233, 0.517, 13.352], [8.234, 10.136, 12.124], [3.757, 10.434, 12.572], [8.853, 4.722, 11.968], [7.882, 5.614, 7.416], [3.874, 9.891, 6.441], [2.011, 6.292, 8.906], [10.311, 6.51, 13.041], [6.493, 6.245, 10.094], [5.508, 2.968, 6.273], [2.498, 5.599, 12.435], [10.183, 0.298, 5.806], [0.75, 9.684, 6.37], [4.953, 0.424, 5.738], [7.78, 7.18, 9.679], [9.308, 1.839, 7.754], [2.218, 4.491, 11.326], [10.166, 0.184, 10.459], [3.439, 3.431, 11.469], [0.666, 5.363, 5.297], [6.073, 1.426, 6.42], [3.725, 6.947, 6.603], [9.153, 5.271, 6.572], [5.13, 4.514, 8.411], [2.137, 4.9, 9.732], [9.786, 3.536, 11.361], [10.303, 4.247, 6.113], [4.221, 5.457, 6.146], [9.869, 3.474, 9.752], [0.921, 0.086, 9.386], [0.816, 0.694, 15.875], [6.313, 4.746, 9.502], [3.804, 10.355, 8.005], [9.092, 2.164, 11.835], [2.442, 7.147, 5.667], [4.506, 8.368, 6.366], [0.769, 9.697, 8.003], [0.193, 8.203, 5.904], [7.408, 8.79, 11.875], [5.924, 8.993, 12.445], [7.91, 7.113, 8.067], [4.909, 0.551, 8.955], [1.365, 8.48, 12.553], [7.689, 4.542, 8.637], [4.405, 1.921, 9.648], [3.37, 6.848, 8.199], [3.695, 8.177, 11.303], [9.169, 6.696, 10.41], [9.486, 0.601, 11.883], [0.953, 6.512, 24.264], [0.945, 2.51, 22.696], [0.953, 5.035, 22.88], [4.451, 1.258, 24.276], [2.711, 1.123, 20.497], [4.129, 9.785, 16.948], [2.702, 5.362, 24.696], [1.045, 2.229, 20.543], [4.54, 3.465, 19.07], [9.714, 8.881, 20.974], [6.2, 3.922, 23.17], [6.203, 0.11, 24.703], [0.949, 1.255, 24.276], [7.949, 10.289, 22.882], [6.271, 3.682, 21.078], [2.675, 3.684, 21.065], [2.614, 8.598, 20.994], [7.75, 10.107, 14.772], [6.234, 4.759, 19.306], [4.267, 2.291, 20.67], [7.951, 6.511, 24.267], [4.448, 7.759, 22.689], [0.951, 10.29, 22.875], [8.512, 7.783, 17.094], [2.7, 2.552, 24.65], [7.946, 2.512, 22.69], [6.042, 2.133, 14.804], [9.753, 10.171, 19.182], [6.203, 7.801, 24.644], [7.95, 1.26, 24.274], [4.452, 10.286, 22.887], [2.701, 3.92, 23.174], [2.306, 8.9, 16.893], [4.647, 9.093, 18.93], [5.989, 1.171, 20.522], [5.385, 1.891, 12.231], [6.201, 9.173, 23.172], [9.7, 9.176, 23.16], [6.4, 10.151, 19.35], [3.031, 4.895, 18.864], [7.773, 3.502, 18.959], [4.452, 6.506, 24.271], [2.695, 7.804, 24.641], [9.693, 2.556, 24.652], [7.947, 7.761, 22.681], [0.837, 7.579, 20.493], [9.734, 3.56, 20.871], [9.702, 5.366, 24.694], [4.45, 5.035, 22.881], [8.063, 0.788, 19.104], [9.701, 7.807, 24.631], [4.439, 7.827, 20.575], [4.448, 2.508, 22.691], [2.7, 9.172, 23.166], [1.53, 3.386, 18.804], [3.168, 2.347, 14.299], [3.618, 6.118, 20.247], [6.265, 8.938, 21.049], [7.972, 7.467, 20.649], [9.702, 0.112, 24.692], [6.201, 5.36, 24.695], [9.55, 6.355, 20.29], [9.846, 1.03, 20.8], [8.072, 2.275, 20.575], [2.696, 0.11, 24.695], [6.281, 6.434, 20.454], [7.95, 5.039, 22.879], [0.953, 7.761, 22.678], [6.198, 2.552, 24.645], [9.699, 3.924, 23.175], [9.311, 9.649, 17.025], [0.546, 8.561, 18.771], [6.957, 0.902, 15.79], [6.061, 0.169, 17.39], [1.444, 7.3, 17.109], [0.482, 1.171, 18.58], [7.929, 8.651, 18.971], [10.17, 8.674, 14.654], [7.966, 7.403, 12.544], [1.575, 1.888, 17.127], [9.822, 4.665, 18.465], [2.601, 5.831, 16.999], [5.103, 5.342, 15.11], [7.484, 6.065, 17.936], [10.119, 6.646, 16.904], [3.268, 1.17, 17.276], [8.666, 1.601, 16.016], [4.731, 7.915, 16.387], [2.779, 4.777, 14.599], [4.468, 1.245, 13.791], [4.806, 10.424, 15.169], [7.296, 7.366, 15.676], [4.934, 5.583, 17.958], [1.264, 3.459, 16.242], [1.334, 6.223, 19.006], [9.731, 10.497, 15.116], [5.758, 6.427, 16.38], [1.55, 7.03, 14.987]]}, "structure_after_r2SCAN": {"cell_angstrom": [10.5, 10.5, 30.0], "elements": "O Si O O O Si Si Si Si O O Si O O Si O O Si O O O Si O O O O O Si Si Si O O O O O Si O Si O Si O O O Si Si O O O Si Si O O Si O Si O O O O O O Si O O Si O O O O O O Si Hf O O Hf O Hf O Hf O O Hf O Hf O O O O O Hf Hf Hf O O Hf O O O Hf O Hf O Hf O O O O Hf Hf Hf Hf O Hf O O O Hf O O O O O Hf O Hf O O O O Hf O O O O Hf O O O O O Hf O O Nb O Nb O O O O Nb Ac O O O O O O O Ac Nb O O O O O Nb Nb O", "tags": "00010110100001111010110111100011010001011100000110011110100001100101011122221121112222111111222122112222111122111222211221212211111221112122221111111111111111111111111111", "positions_angstrom": [[9.705, 2.914, 5.379], [5.353, 4.503, 6.79], [2.316, 9.972, 5.904], [6.0, 3.79, 10.686], [0.91, 6.389, 7.72], [9.274, 6.242, 11.991], [4.83, 9.353, 11.542], [0.956, 6.766, 6.121], [1.126, 7.37, 13.637], [6.154, 0.969, 7.986], [7.594, 1.298, 5.817], [10.492, 2.656, 8.53], [0.578, 3.699, 7.434], [7.73, 8.617, 10.268], [4.797, 2.742, 10.946], [1.556, 7.343, 10.049], [2.058, 9.906, 10.318], [9.18, 1.547, 6.156], [5.34, 10.118, 10.201], [6.654, 5.392, 6.411], [0.922, 3.724, 11.784], [2.259, 8.428, 11.004], [1.204, 1.643, 8.908], [10.62, 0.105, 13.097], [8.274, 10.16, 12.245], [4.115, 10.277, 12.675], [8.925, 4.646, 12.028], [7.882, 5.614, 7.416], [3.874, 9.891, 6.441], [2.011, 6.292, 8.906], [10.608, 6.354, 12.872], [6.546, 6.275, 10.103], [5.508, 2.968, 6.273], [2.621, 5.711, 12.2], [10.183, 0.298, 5.806], [0.75, 9.684, 6.37], [4.953, 0.424, 5.738], [7.889, 7.137, 9.683], [9.308, 1.839, 7.754], [2.242, 4.516, 11.23], [10.124, 0.115, 10.371], [3.455, 3.44, 11.519], [0.666, 5.363, 5.297], [6.073, 1.426, 6.42], [3.725, 6.947, 6.603], [9.153, 5.271, 6.572], [5.13, 4.514, 8.411], [2.139, 4.854, 9.639], [9.863, 3.465, 11.415], [10.303, 4.247, 6.113], [4.221, 5.457, 6.146], [9.847, 3.386, 9.8], [0.93, 0.079, 9.369], [1.744, 0.542, 15.386], [6.314, 4.785, 9.496], [3.804, 10.355, 8.005], [9.326, 2.067, 12.0], [2.442, 7.147, 5.667], [4.506, 8.368, 6.366], [0.769, 9.697, 8.003], [0.193, 8.203, 5.904], [7.628, 8.733, 11.888], [6.098, 8.755, 12.331], [7.91, 7.113, 8.067], [4.909, 0.551, 8.955], [1.679, 8.39, 12.508], [7.689, 4.542, 8.637], [4.358, 1.912, 9.639], [3.37, 6.848, 8.199], [3.848, 8.179, 11.074], [9.25, 6.537, 10.37], [9.624, 0.487, 11.875], [2.228, 6.224, 23.859], [2.22, 2.222, 22.291], [2.228, 4.747, 22.475], [5.726, 0.97, 23.871], [3.964, 0.888, 20.063], [5.134, 9.581, 16.866], [3.978, 5.074, 24.291], [2.323, 2.004, 20.12], [5.789, 3.221, 18.636], [10.955, 8.634, 20.569], [7.476, 3.633, 22.765], [7.478, -0.178, 24.298], [2.224, 0.967, 23.871], [9.224, 10.001, 22.477], [7.497, 3.451, 20.662], [3.944, 3.441, 20.69], [3.942, 8.156, 20.607], [8.491, 9.365, 15.144], [7.403, 4.667, 18.928], [5.514, 2.09, 20.252], [9.226, 6.223, 23.862], [5.723, 7.471, 22.284], [2.226, 10.002, 22.47], [9.527, 7.617, 16.595], [3.975, 2.264, 24.246], [9.221, 2.223, 22.286], [6.903, 1.718, 14.266], [10.978, 9.96, 18.84], [7.479, 7.513, 24.239], [9.225, 0.972, 23.87], [5.727, 9.998, 22.482], [3.976, 3.632, 22.77], [3.454, 8.611, 16.344], [5.845, 8.913, 18.69], [7.242, 0.942, 20.242], [5.437, 1.914, 12.149], [7.476, 8.885, 22.767], [10.975, 8.888, 22.756], [7.636, 9.974, 19.036], [4.332, 4.61, 18.179], [8.938, 3.357, 18.582], [5.727, 6.218, 23.866], [3.97, 7.516, 24.236], [10.968, 2.268, 24.247], [9.222, 7.473, 22.276], [2.089, 7.344, 20.11], [10.985, 3.315, 20.451], [10.977, 5.078, 24.289], [5.725, 4.747, 22.476], [9.287, 0.612, 18.762], [10.976, 7.518, 24.226], [5.805, 7.504, 20.206], [5.723, 2.219, 22.286], [3.975, 8.884, 22.762], [2.873, 3.153, 18.363], [3.944, 2.125, 14.665], [5.337, 5.799, 19.357], [7.55, 8.673, 20.648], [9.255, 7.165, 20.112], [10.977, -0.176, 24.287], [7.476, 5.072, 24.29], [10.94, 6.105, 20.033], [11.169, 0.787, 20.405], [9.265, 2.116, 20.158], [3.972, -0.179, 24.29], [7.557, 6.156, 20.316], [9.226, 4.75, 22.474], [2.228, 7.472, 22.273], [7.473, 2.264, 24.24], [10.974, 3.635, 22.77], [10.561, 9.484, 16.794], [1.909, 8.405, 18.418], [7.686, 0.51, 15.475], [6.964, 0.294, 17.231], [2.545, 7.098, 16.798], [1.586, 1.049, 18.075], [9.152, 8.552, 18.56], [10.709, 8.265, 14.67], [8.271, 7.396, 12.564], [2.61, 1.762, 16.616], [11.028, 4.458, 18.129], [3.865, 5.714, 16.462], [5.685, 5.61, 14.178], [8.877, 6.099, 18.114], [11.178, 6.587, 16.807], [4.223, 0.9, 17.013], [9.449, 1.266, 15.485], [6.163, 7.861, 16.306], [3.474, 4.625, 14.145], [5.088, 1.036, 13.784], [5.752, 10.15, 15.007], [8.467, 6.398, 15.35], [6.352, 4.963, 17.073], [1.992, 3.409, 15.975], [2.723, 6.01, 18.604], [10.601, 10.278, 14.992], [6.618, 6.171, 15.635], [2.197, 6.725, 14.711]]}, "run_times": ["melt and quench of 2 cells with the learned potential PET-MAD, 64 runs (170 atoms): 3,037 to 6,193 s each on 4 vCPUs (AMD EPYC, Intel Xeon).", "r²SCAN relaxation, 128 runs (170 atoms): 350 to 2,711 s each on 16 vCPUs (AMD EPYC, Intel Xeon).", "HSE06 single point, 4 runs (170 atoms): 1,071 to 3,193 s each on 16 vCPUs (AMD EPYC, Intel Xeon)."]}